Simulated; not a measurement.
{"formula": "BaCoSi2", "space_group": "Pmmn", "property": "Bader charges", "method": {"name": "r²SCAN, with Bader's analysis of the density", "program": "our DFT code", "known_error": "In our tests on over 100 crystals, our DFT code's and VASP's mean charges of an element differed by 0.01 e in the median, and by about 0.3 e at most, in perchlorates, where our DFT code's match a calculation with all the electrons."}, "notes": ["A Bader charge is not an oxidation state: in a salt it's usually smaller, and in an alloy it also counts how the atoms share the space.", "Our own script averages the atoms' charges, and gives any maximum of the density on a bond between two like atoms of a non-metal or metalloid to those atoms.", "Electrons between the atoms, as in an electride, count as an atom's unless the density has a maximum there.", "The remaining notes are on the crystal's structure and ground state.", "r²SCAN puts the magnetic metals Cr, Fe and Co too low in energy beside many of their compounds, so one that has been made can seem unstable, most of all where that element is among its competing phases."], "structure": {"origin_choice": 2, "cell": {"a": 3.872, "b": 6.454, "c": 6.472}, "sites": [["Ba", "2a", 0.25, 0.25, 0.1098], ["Co", "2b", 0.25, 0.75, 0.4212], ["Si", "4e", 0.25, 0.0547, 0.6127]], "relaxed_in": "r²SCAN", "starting_structure": "a calculated one from the Alexandria database"}, "values": {"mean_charges_e": {"Ba": 1.11, "Co": -0.82, "Si": -0.14}, "mean_basin_volumes_Å3": {"Ba": 27.6, "Co": 16.8, "Si": 18.2}}, "ground_state": {"method": "r²SCAN", "program": "our DFT code", "energy_above_hull_meV_per_atom": 44, "magnetic_order": "none"}, "run_times": {"this_property": ["Our DFT code, r²SCAN single point with Bader charges (8 atoms, 576 k-points): 33 s on 4 vCPUs (AMD EPYC)."]}}